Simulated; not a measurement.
{"formula": "YCrSi2", "space_group": "Cmcm", "property": "plasma frequency and Fermi velocity", "method": {"name": "r²SCAN", "program": "The DFT code and BoltzTraP2 26.3.1", "known_error": "In our tests on 28 metals, its plasma frequencies missed the measured ones by 13% in the median and were mostly too high, most of all in the magnets Fe and FeSn, at 1.7 and 2.6 times the measured."}, "notes": ["BoltzTraP2 interpolated the bands from 16632 irreducible k-points. The sums over the Fermi surface are at 300 K, without spin–orbit coupling. The plasma frequency is Drude's, unscreened. All electrons are taken to have one mean free path λ, which isn't calculated. Correlations that make electrons heavier are left out.", "These are the figures of the magnetic order that is given, and can change much with that order.", "The remaining notes are on the crystal's structure and ground state.", "r²SCAN puts the magnetic metals Cr, Fe and Co too low in energy beside many of their compounds, so one that has been made can seem unstable, most of all where that element is among its competing phases.", "r²SCAN can give a metal moments that are too large, or that the real one lacks, and can choose the wrong order."], "caution": "The crystal's structure or ground state is in some doubt; see the notes after the results.", "values": {"plasma_frequency_eV": 2.37, "rms_fermi_velocity_1e5_m_per_s": 3.68, "resistivity_times_mean_free_path_1e-16_ohm_m2": 36.0, "lowest_plasma_frequency_eV": 1.53, "highest_plasma_frequency_eV": 2.98, "resistivity_times_mean_free_path_along_best_axis_1e-16_ohm_m2": 25.2, "resistivity_times_mean_free_path_along_worst_axis_1e-16_ohm_m2": 77.3}, "structure": {"cell": {"a": 4.013, "b": 17.446, "c": 4.049}, "sites": [["Y", "4c", 0, 0.0984, 0.25], ["Cr", "4c", 0, 0.7491, 0.25], ["Si", "4c", 0, 0.3322, 0.25], ["Si", "4c", 0, 0.4673, 0.25]], "relaxed_in": "r²SCAN", "starting_structure": "a guess, made by putting other elements into a known structure and scaling its cell"}, "ground_state": {"method": "r²SCAN", "program": "dft", "energy_above_hull_meV_per_atom": 27, "magnetic_order": "antiferromagnetic"}, "notes_on_the_results": {"notes": ["The plasma frequency is 2.98 eV along c, 2.37 along a and 1.53 along b, with a root mean square of 2.37. On their own k-mesh, these sums have 0.28 states per eV and atom at the Fermi level.", "The resistivity times λ is 25.2 × 10⁻¹⁶ Ω m² along c, 32.6 along a and 77.3 along b, with a harmonic mean of 36.0.", "The remaining notes are on the crystal's structure and ground state.", "The crystal's relaxation moved far from the starting structure."]}, "run_times": {"this_property": ["r²SCAN single point with band energies, 51 runs (16 atoms, 288 k-points, spin-polarised): from 22 s (bands at 66 k-points) to 96 s (bands at 640 k-points) on 16 vCPUs (AMD EPYC), summing to 49 min.", "BoltzTraP2, band interpolation and Boltzmann transport, 5 runs (16 atoms): from 5 s (16 bands, 66 irreducible k-points) to 44 s (18 bands, 2,312 irreducible k-points) on 4 vCPUs (AMD EPYC), summing to 71 s.", "BoltzTraP2, band interpolation and Boltzmann transport, 2 runs (16 atoms, 18 bands): 2.2 min (6,216 irreducible k-points) and 18 min (16,632 irreducible k-points) on 32 vCPUs.", "Together these used 24 vCPU-hours."]}}